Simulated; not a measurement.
{"formula": "Sr2CrN3", "space_group": "P-1", "property": "point defect", "of": {"defect": "Cr vacancy"}, "method": {"name": "HSE06 supercell at one k-point, with the atoms held where r²SCAN left them after a search in PBEsol, and corrected for its size", "program": "VASP 6.6.1, with our DFT code for the band gap and the permittivities, and pydefect 0.10.1 for the correction", "known_error": "This sort of defect wasn't checked systematically, but donors' levels deeper than 0.1 eV were 0.3 eV from measured ones on average, and anion vacancies' 0.5 eV."}, "notes": ["Charges from +2 to −2 were calculated, in a supercell of 60 atoms whose images lie 9.5 Å apart. There, at one mean-value k-point, away from Γ, VASP relaxed 16 defect structures with PBEsol, and then, with r²SCAN, the best at each charge that the defect held. A relaxation stops, often at its first step in the second functional, once it is predicted to gain under 4 meV more in the first or 8 meV in the second, and that gain is counted. One that runs out of steps may have up to 50 meV left. The size correction (after Kumagai and Oba) uses a static permittivity of 14.7 to 16.5 by axis.", "Only the nearest neighbours are listed, so longer bonds may be left out."], "caution": "Some of these results are doubtful; see the notes after them.", "values": {"host_band_gap_eV": 1.95, "stable_charges": null, "transition_levels": [{"charges": "+2/+1", "above_valence_band_eV": null, "below_conduction_band_eV": null}, {"charges": "+1/0", "above_valence_band_eV": null, "below_conduction_band_eV": null}, {"charges": "0/-1", "above_valence_band_eV": null, "below_conduction_band_eV": null}]}, "structure": {"cell": {"a": 5.716, "b": 5.952, "c": 6.644, "alpha": 72.94, "beta": 67.99, "gamma": 64.38}, "sites": [["Sr", "2i", 0.0839, 0.1851, 0.1699], ["Sr", "2i", 0.3416, 0.557, 0.3032], ["Cr", "2i", 0.3617, 0.0575, 0.6819], ["N", "2i", 0.1327, 0.3542, 0.7372], ["N", "2i", 0.3089, 0.9163, 0.4923], ["N", "2i", 0.4003, 0.8377, 0.909]], "relaxed_in": "r²SCAN", "starting_structure": "a measured one from the Crystallography Open Database"}, "ground_state": {"method": "r²SCAN", "program": "our DFT code", "energy_above_hull_meV_per_atom": 0, "magnetic_order": "none"}, "notes_on_the_results": {"notes": ["VASP then ran HSE06 on four of the defect's structures and on the perfect cell, with the atoms held. Those are the states that were stable in r²SCAN or might become so, and the hybrid hasn't tested any other charge. The valence-band top is the perfect cell's highest level, moved by r²SCAN's step from its k-point to the true top, and the gap of 2.0 eV is HSE06's by our DFT code.", "The study in r²SCAN has these doubts. A separate search, for the crystal's doping limits, found this defect lower, with a formation energy at the valence-band top of 9.26 eV at a charge of −3 and 11.21 eV at −4. So which charges are stable isn't settled, nor is any level or energy that this undercuts. Two or more of the vacancy's holes can bond the anions around it in many ways, and the search began from few of those. In our tests on cations' vacancies a wider one lowered some states by over 1 eV, and changed the stable charges of 25 of 38, mostly by adding a positive one low in the gap. So at the charges that hold that many holes the energy may be too high, and a stable charge or a level may be missing or wrong. The hybrid ran only on its structures, so a level beside a charge of −3 and −4 isn't settled here either.", "As the Fermi level rises through the gap, the defect's charge seems to go from +2 to +1, then 0, then −1. (+2/+1) isn't settled, and came out 0.51 eV above the valence-band top and 1.44 eV below the conduction-band bottom. (+1/0) isn't settled, and came out 1.31 eV above the valence-band top and 0.64 eV below the conduction-band bottom. (0/−1) isn't settled, and came out 1.43 eV above the valence-band top and 0.52 eV below the conduction-band bottom.", "Counting from the valence-band top, the study from r²SCAN's energies, in the same gap, has (+2/+1) at 0.31 eV; (+1/0) at 1.26 eV.", "At a charge of 0, one N atom nearby moves 2.3 Å, into the empty site, and then has 1 N at 1.23 Å. At a charge of −1, with one unpaired electron, one N atom nearby moves 2.3 Å, into the empty site, and then has 1 N at 1.30 Å. At a charge of +1, with one unpaired electron and 81% of the atoms' spin on two N, one N atom nearby moves 2.3 Å, into the empty site, and then has 1 N at 1.19 Å. At a charge of +2, one N atom nearby moves 1.9 Å, into the empty site, and then has 2 N at 1.27 to 1.41 Å.", "At a charge of −1, HSE06 leaves a force of 1.1 eV/Å, net of any in the perfect cell, on an atom, so that state might gain up to some tenths of an eV by relaxing.", "At a charge of −1 the host's own atoms have taken moments in the hybrid, which the runs without spin lack. That can make it far too stable, so these levels and energies can't be trusted.", "The remaining notes are on the crystal's structure and ground state.", "At its size, the gap in r²SCAN is typically 20 to 40% too narrow, by our tests, and can be under half the real one."]}, "run_times": {"this_property": ["Our DFT code, r²SCAN single point (12 atoms, 48 k-points): 9 s on 4 vCPUs (AMD EPYC).", "Our DFT code, HSE06 single point with band energies (12 atoms, 100 k-points, bands at 6 k-points): 2.6 min on 16 vCPUs (AMD EPYC).", "Our DFT code, r²SCAN single point with band energies (12 atoms, 100 k-points, bands at 4 k-points): 16 s on 4 vCPUs (AMD EPYC).", "Our DFT code, r²SCAN DFPT Γ-point phonons, permittivity and Born charges with their ground state (12 atoms, 120 k-points, further k-points of its own for the field's response): 59 s on 16 vCPUs (AMD EPYC).", "pydefect, finite-size charge corrections, 19 runs: 2 to 3 s each on 4 vCPUs, summing to 40 s.", "Its runs, timed or not, include those on the perfect crystal, and the semilocal search for the defect's structures."]}}